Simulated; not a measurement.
{"formula": "Ag2HgSeI2", "space_group": "Cmc2_1", "property": "orbital make-up of the electronic states", "method": {"name": "r²SCAN+rVV10, with Löwdin's projections of the states", "program": "our DFT code", "known_error": "In our tests on 61 crystals, our DFT code and VASP agreed within 0.05 eV on a centre and 1 point on a share nine times in ten, but another choice of orbitals often changes a share by 10 to 60% of itself, and typically moves a centre by 0.1 eV, or by 0.3 for an early metal's d and 0.7 for a metal's p."}, "notes": ["Our DFT code projects the states on free atoms' orbitals, made orthogonal by Löwdin's method, and our own script averages over energy, so counts and shares are approximate.", "A shell's centre is the mean energy of the middle 80% of its filled states, over all its element's atoms, and its marks are the means around their 10% and 90% points. Its count includes its share of the bonds, so a formally empty shell has one too.", "Energies are from the valence-band top, and states are counted down to −12 eV, or −17 for Hg 5d, Se 4p and I 5p. A shell may have gaps between its marks, so its centre is a mean and needn't be a level. Weight in a distant band can pull a mark far out, and the centre too.", "The shares of the highest filled and the lowest empty state are means over any states that are degenerate with them. Those within 0.3 eV can differ, since a flatter band nearby can outweigh that state.", "These states are calculated without spin–orbit coupling, which would split Hg 5d, I 5p and Se 4p.", "The remaining notes are on the crystal's structure and ground state.", "r²SCAN+rVV10 puts Cu's and Ag's filled d levels too high, so such a compound's gap is typically 1 to 2 eV too narrow, and can close.", "With spin–orbit coupling a gap in r²SCAN+rVV10 is usually too narrow, so it needn't be nearer the real one than the gap without."], "caution": "Some of these results are doubtful; see the notes after them.", "values": {"filled_shells": {"Ag 4d": {"electrons_per_atom": 9.9, "centre_eV": -2.89, "lower_mark_eV": -3.8, "upper_mark_eV": -1.2}, "Hg 5d": {"electrons_per_atom": 9.9, "centre_eV": -6.67, "lower_mark_eV": -7.4, "upper_mark_eV": -5.9}, "Se 4p": {"electrons_per_atom": 4.8, "centre_eV": -2.74, "lower_mark_eV": null, "upper_mark_eV": -0.5}, "I 5p": {"electrons_per_atom": 5.5, "centre_eV": -2.17, "lower_mark_eV": -4.0, "upper_mark_eV": -0.5}}, "shares_within_0.3_eV_of_the_valence_band_top_percent": {"I 5p": 48, "Ag 4d": 27, "Se 4p": 21, "Hg 5d": 1, "the rest": 3}, "shares_within_0.3_eV_of_the_conduction_band_bottom_percent": {"Se 4p": 23, "I 5p": 6, "Hg 5d": 4, "Ag 4d": 1, "the rest": 67}, "shares_of_the_highest_filled_state_percent": {"I 5p": 55, "Ag 4d": 26, "Se 4p": 17, "Hg 5d": 1, "the rest": 2}, "shares_of_the_lowest_empty_state_percent": {"Se 4p": 22, "Hg 5d": 5, "I 5p": 3, "Ag 4d": 1, "the rest": 70}}, "structure": {"cell": {"a": 14.161, "b": 7.451, "c": 7.236}, "sites": [["Ag", "8b", 0.1686, 0.1514, 0], ["Hg", "4a", 0, 0.4807, 0.379], ["Se", "4a", 0, 0.2707, 0.1106], ["I", "8b", 0.1561, 0.2146, 0.6087]], "relaxed_in": "r²SCAN+rVV10", "starting_structure": "a calculated one, made by putting other elements into a structure from the Materials Project or the Crystallography Open Database and relaxing it with the learned potential PET-OMat"}, "ground_state": {"method": "r²SCAN+rVV10", "program": "our DFT code", "energy_above_hull_meV_per_atom": 7, "magnetic_order": "none"}, "notes_on_the_results": {"notes": ["Part of Se 4p lies far down, among the s bands, which pull its lower mark down to −5.9 eV, so that isn't given as a value.", "The rest of the states lies in shells that aren't named, such as most elements' outer s, or in no orbital, as between the atoms. At the conduction-band bottom it is so large that the named shells are a poor description. Most metals' empty p shells aren't projected on, so their neighbours' counts and shares take in part of that weight."]}, "run_times": {"this_property": ["Our DFT code, r²SCAN+rVV10 single point with density of states (12 atoms, 4×4×4 k-mesh, 648-point k-mesh for the density of states): 2.0 min on 16 vCPUs (Intel Xeon)."]}}